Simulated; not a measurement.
{"step": "Rh(cod)(Cp)* → Rh(cyclo[CCHCHCHCH])(cod)* + H*", "covered_by": "(Cp)*, 2 in the cell, or 1.1 a nm²", "abbreviations": {"cod": "1,5-cyclooctadiene, C8H12", "Cp": "cyclopentadienyl, C5H5"}, "face": "Rh(211)", "about": "Part of a network of reactions for the thermal atomic layer deposition of Rh on itself. The slab was cut from the crystal at rev-vdW-DF2's lattice (a = 3.811 Å), and is 8.4 Å thick, with its lowest 50% of atoms held. It has (111) terraces three atoms wide, between (100) steps. In rev-vdW-DF2's tests of this slab with Cl, CO and an adatom, a finer k-mesh than the energies' moved an energy of adsorption by up to 0.02 eV (1.3%), a wider cell (where the site was the same) by 0.006 eV (0.4%), and more held layers by 0.03 eV (1.7%), where the percentages are of those energies' mean size. The clean slab has no moment in rev-vdW-DF2, but r²SCAN+rVV10 has a magnetic state that is 2 meV an atom lower, which isn't used.", "method": "Plane-wave PAW DFT in our DFT code. rev-vdW-DF2 made the structures and vibrations, from starts that learned potentials proposed, and r²SCAN+rVV10, optB88-vdW and RPBE are single points on those structures. optB88-vdW is close kin to rev-vdW-DF2, so their agreement shows little. RPBE has no dispersion, so it binds large fragments too weakly, to the slab and to each other. A star marks what is adsorbed. Energies are electronic, with no zero-point energy unless they say so. PET-MAD ran with D3 dispersion. The slab is Rh120, with its lowest 60 atoms held, in a cell of 1.78 nm² by 27.5 Å, with a dipole correction. Its k-mesh is 2×2 shifted for structures and 2×2 shifted for energies, which are extrapolated from a Gaussian smearing of 0.2 eV. Each energy had a search for lower electronic states. rev-vdW-DF2's also tested for a magnet, and the other methods have spin only where it found one. In a bond or a structure the slab's atoms are marked (s) and the layer's (l), and z is from the slab's highest atom under the layer alone. Atoms count as bonded within 1.22 times the sum of their covalent radii plus 0.1 Å, and hollows of different stacking aren't told apart. Wavenumbers are with the slab held still, so by the reduced mass the stretch of a bond to one of its atoms is too low, by up to about half where that atom is much the lighter. The layer is held still too, so the stretch of a heavy atom's bond to one of its light atoms can be several times too low. The layer's copies are spectators, and whatever the equation names is added to them. Every structure has that same count, which stay whole on the slab but are arranged anew, and its energy is taken against the layer alone, as its own search arranged it, which needn't be the lowest way. What is added can squeeze the spectators into the rest of a small cell, which can cost more than on a wide face at this coverage. Only a metal atom that is added, bare or in a complex, may bond to spectators, and not if one of its ligands is their like. Any other bond to one counts as another species, and so as another step. Whether such a layer would form, or last at a process's temperature, isn't tested here. Each reactant and product is at its lowest found, in a cell of its own with the whole layer. But Rh(cod)(Cp)* was sought by landing the free molecule, so a lower form may lie behind a barrier. A path may pass through such a form, and the values still count from the given one.", "the_layer_alone_in_rev-vdW-DF2": {"copies_by_their_bonds": {"C to 1 Rh (×5)": 2}}, "search": "The learned potential PET-MAD began 18 scans and 40 guesses with the bonds half made, tried tops in 64 further arrangements of the spectators, and refined the lowest. DFT tried 2 of its lowest paths, and a lower one may exist. Moves between sites, of the spectators too, are taken to be faster than the step.", "known_errors": ["Against 15 barriers of small molecules on Ru, Rh, Ir and NiAl, derived from measurements (three are those of functionals that match molecular beams, one of them RPBE), the mean absolute error was 0.41 eV (46% of the mean size) in rev-vdW-DF2, 0.50 (55%) in r²SCAN+rVV10, 0.35 (39%) in optB88-vdW and 0.16 (18%) in RPBE. On average rev-vdW-DF2 put the 7 from the gas 0.56 eV (77%) too low, the 5 splittings on the surface 0.29 eV (31%) too low and the 3 recombinations 0.28 eV (22%) too high. In rev-vdW-DF2, 29 differences between them of over 0.2 eV (0.87 on average) were 58% off, and 86% had the right sign. So rev-vdW-DF2 missed our pass mark (0.2 eV and 25%, with differences under 50% off and 85% right in sign). RPBE met it. Trends between faces are barely tested. No measured case had a halogen, a precursor or a large ligand, or was on Mo or a silicide.", "In all 26 whole reactions that were checked against tabulated enthalpies (of metal halides, carbonyls and RuO₄), all four methods put the way from the gaseous precursor to the film too far uphill, by a mean 1.6 to 1.9 eV a molecule (47% to 57% of the mean size). Their spread doesn't show this error, and how it's shared among the steps is unknown.", "That check is of clean faces. Among spectators only two values were checked, water's binding among O on Ru and CO's barrier to burning among O on Rh (with 0.44 of a layer, against the measured 0.5), and the mean absolute error was 0.18 eV (20% of the mean size) in rev-vdW-DF2, 0.33 (37%) in r²SCAN+rVV10, 0.18 (21%) in optB88-vdW and 0.27 (30%) in RPBE. These are too few for a pass.", "A lower arrangement may exist. A fragment that is no step's reactant has seldom had such a start.", "Of 161 random states and tops on covered faces, a search twice as long from another seed found one lower by over 0.1 eV for 29 (18%), by 1.12 eV at most, and only a higher one for 25. It found one for 1 of the 2 that had none.", "In 14 random cases with no spin in the narrower cells, VASP's r²SCAN+rVV10 gave the saddles' heights over their two ends within 0.008 eV of this program's on average (1.0% of their mean size), and 0.04 eV at worst."], "outcome": "The top is a saddle that was converged on DFT's forces, with a negative curvature along its mode. DFT relaxations from its two sides gave the structures before and after it. Those could stop at 0.05 eV/Å, so either may be a shelf and no true minimum.", "top_above_the_reactants_eV": {"covered": {"rev-vdW-DF2": 0.53, "r²SCAN+rVV10": 0.46, "optB88-vdW": 0.66, "RPBE": 0.47, "range": "0.20 eV, 38% of their mean size (0.20 eV without RPBE)"}, "clean": {"rev-vdW-DF2": 0.47, "r²SCAN+rVV10": 0.38, "optB88-vdW": 0.62, "RPBE": 0.48}}, "top_above_the_free_molecule_eV": {"covered": {"rev-vdW-DF2": -2.14, "r²SCAN+rVV10": -2.9, "optB88-vdW": -1.88, "RPBE": 1.83, "range": "4.73 eV, 216% of their mean size (1.02 eV without RPBE)", "signs": "differ, but only by RPBE's"}, "clean": {"rev-vdW-DF2": -2.7, "r²SCAN+rVV10": -3.38, "optB88-vdW": -2.45, "RPBE": 0.66}}, "rise_of_the_top_from_the_clean_face_eV": {"rev-vdW-DF2": 0.55, "r²SCAN+rVV10": 0.48, "optB88-vdW": 0.57, "RPBE": 1.17, "range": "0.69 eV, 100% of their mean size (0.09 eV without RPBE)", "signs": "agree"}, "entrance": "PET-MAD pressed the molecule through the layer onto the slab and lifted it off in several ways, and DFT relaxed only the highest point of the lowest one or two, with the height of its centre held and springs that keep its bonds from stretching far, which can raise it. A point whose layer then moved by over 0.8 Å is passed over, so the easiest way in may be lower. It lay 4.5 Å from the slab, and at -0.16 eV against the free molecule in rev-vdW-DF2. So no clear barrier over the gas was seen, but the potential may hide one further in.", "rates": {"about": "By transition-state theory, at kT/h over the highest in free energy of the top and the two sides, with no tunnelling, diffusion or count of equivalent paths. Where two fragments meet, a constant is per site, and is to be multiplied by both coverages. The adsorbate's atoms vibrate harmonically on a rigid slab, with imaginary modes and those under 50 cm⁻¹ raised to that, which understates the entropy of what is loosely bound. They leave out the layer's own vibrations and the entropy of its arrangements. The products apart have no energy here, so no rise to them is counted.", "°C": [200, 300, 400], "forward": {"rev-vdW-DF2_zero_point_change_to_the_top_eV": -0.17, "rev-vdW-DF2_prefactor_over_the_top_at_300_°C_per_s": "1.7e+13", "log10_rate_constant_per_s": {"rev-vdW-DF2": [9.3, 10.1, 10.6], "r²SCAN+rVV10": [10.0, 10.7, 11.1], "optB88-vdW": [7.9, 8.9, 9.6], "RPBE": [10.0, 10.6, 11.1], "range": [2.1, 1.8, 1.5], "range_without_RPBE": [2.1, 1.8, 1.5]}}, "from_the_gas": {"about": "Of an ideal gas that is trapped at every collision, and then either leaves or takes this step, on 15 sites a nm². It assumes a free way to where the path begins, which may be a ready hole in the layer, so the real chance may be orders of magnitude lower.", "collisions_per_site_and_s_at_10_Pa": [4900.0, 4400.0, 4100.0], "log10_chance_per_collision_if_the_way_in_is_free": {"rev-vdW-DF2": [0.0, 0.0, 0.0], "r²SCAN+rVV10": [0.0, 0.0, 0.0], "optB88-vdW": [0.0, 0.0, 0.0], "RPBE": [-23.2, -20.2, -18.0], "range": [23.2, 20.2, 18.0], "range_without_RPBE": [0.0, 0.0, 0.0]}}}, "in_rev-vdW-DF2": {"apart": {"Rh(cod)(Cp)*": "Rh to 5 Rh; C to 1 Rh (×5)"}, "along_the_path": {"before": {"eV_against_the_top_on_the_structures_mesh": -0.25, "parting_C30–H31_Å": 1.14, "bonded": "Rh to 5 Rh; C to 1 Rh (×4); C to 2 Rh (×2); H to 1 Rh"}, "top": {"eV_against_the_top_on_the_structures_mesh": 0.0, "parting_C30–H31_Å": 1.56, "bonded": "Rh to 5 Rh; C to 1 Rh (×4); C to 2 Rh (×2); H to 1 Rh"}, "after": {"eV_against_the_top_on_the_structures_mesh": -0.53, "parting_C30–H31_Å": 2.82, "bonded": "Rh to 5 Rh; C to 1 Rh (×4); C to 2 Rh (×2); H to 3 Rh"}}, "at_the_top": {"bonds_to_the_slab_Å": {"Rh1–Rh(s)": [2.62, 2.7, 2.7, 2.84, 2.93], "C14–Rh(s)": [2.13], "C22–Rh(s)": [2.26], "C24–Rh(s)": [2.11], "C26–Rh(s)": [2.27, 2.52], "C28–Rh(s)": [2.17], "C30–Rh(s)": [2.03, 2.18], "H31–Rh(s)": [1.63]}, "own_bonds_Å": {"Rh1–C2": 2.17, "Rh1–C4": 2.17, "C2–C4": 1.41, "C4–C6": 1.52, "C6–C9": 1.54, "Rh1–C12": 2.19, "C9–C12": 1.53, "C12–C14": 1.47, "C14–C16": 1.51, "C2–C19": 1.51, "C16–C19": 1.54, "C22–C24": 1.46, "C24–C26": 1.45, "Rh1–C28": 2.41, "C26–C28": 1.48, "Rh1–H29": 1.92, "C28–H29": 1.14, "C22–C30": 1.44, "C28–C30": 1.5}, "bader_charge_e": -0.44, "bader_charges_e": {"Rh1": 0.24, "C2": -0.09, "C4": -0.1, "C6": 0.05, "C9": 0.04, "C12": -0.09, "C14": -0.09, "C16": 0.04, "C19": 0.03, "C22": -0.09, "C24": -0.09, "C26": -0.12, "C28": -0.14, "C30": -0.17}, "work_function_eV": {"the_layer_alone": 4.41, "with_it": 3.86}, "wavenumbers_cm-1": "798i 68 73 94 116 127 132 149 184 212 215 228 248 261 287 302 305 328 349 355 406 465 474 511 547 560 565 630 666 728 736 743 757 762 780 794 810 840 845 849 863 907 926 944 957 960 987 992 994 1013 1037 1077 1081 1103 1109 1132 1150 1160 1176 1206 1209 1263 1264 1281 1287 1290 1303 1311 1317 1327 1344 1390 1422 1426 1445 1448 1833 2485 2751 2765 2868 2885 2886 2893 2905 2918 2921 2944 2973 2975 3008 3064 3088", "to_the_nearest_spectators_Å": ["H3–H(l) 2.12", "H27–H(l) 2.62"], "structure_Å": "Rh1 0.00 0.00 0.98; C2 1.10 -1.66 1.86; H3 1.91 -1.87 1.13; C4 1.29 -0.50 2.65; H5 2.21 0.08 2.48; C6 0.61 -0.38 3.99; H7 1.12 0.38 4.61; H8 0.71 -1.33 4.54; C9 -0.88 0.00 3.84; H10 -0.97 1.09 3.93; H11 -1.48 -0.43 4.67; C12 -1.52 -0.40 2.50; H13 -2.38 0.27 2.31; C14 -1.90 -1.78 2.19; H15 -2.98 -1.98 2.29; C16 -1.04 -2.86 2.82; H17 -1.03 -2.70 3.91; H18 -1.51 -3.85 2.66; C19 0.40 -2.92 2.28; H20 0.42 -3.60 1.39; H21 1.04 -3.43 3.04; C22 -0.57 4.63 0.97; H23 -0.06 5.59 1.09; C24 -1.82 4.35 1.68; H25 -2.28 5.07 2.36; C26 -1.93 2.92 1.82; H27 -2.53 2.45 2.60; C28 -0.76 2.27 1.20; H29 -0.12 1.67 1.92; C30 0.05 3.38 0.60; H31 1.55 3.29 1.02; Rh(s) -0.13 1.51 -1.53; Rh(s) 0.39 -1.13 -1.45; Rh(s) 2.20 0.63 -0.72; Rh(s) -2.22 1.19 0.01; Rh(s) -1.83 -1.64 0.07; Rh(s) -0.73 4.24 -1.25; Rh(s) -3.02 3.81 0.03; Rh(s) 1.68 3.29 -0.60; H(l) 3.66 -2.42 2.20; H(l) -4.96 1.92 1.76"}}, "notes": ["In RPBE the reactant lies above the free molecule at this structure, so barriers and rates from that state mean little there."], "doubts": ["Some of these results are doubtful; see the notes after them."], "notes_on_the_results": {"doubts": ["Rh(cod)(Cp)* has a ring that lies on the surface, and holds its Rh by only one carbon, so it's well on the way to splitting.", "Rh(cod)(Cp)* on the clean face has a ring that lies on the slab, and holds its Rh by only one carbon, so it's well on the way to splitting."]}, "run_times": ["a search for a fragment's layers with the learned potential PET-MAD (220 atoms): 8,551 s on 16 vCPUs (AMD EPYC).", "anneals by molecular dynamics, and relaxations with a learned potential, and not DFT (140 atoms): 132 s on one shared H100.", "relaxations with a learned potential, and not DFT (140 atoms): 1 s on one shared H100.", "rev-vdW-DF2 relaxation of a slab in our DFT code, 4 runs (140 atoms): 263 to 925 s each on 16 vCPUs (AMD EPYC).", "rev-vdW-DF2 single point on a slab in our DFT code, with a search for lower electronic states, 3 runs (140 to 171 atoms): 98 to 630 s each on 16 vCPUs (AMD EPYC).", "a search for a fragment's poses with the learned potential PET-MAD (151 atoms): 1,930 s on 16 vCPUs (Intel Xeon).", "a search for a step's saddles with the learned potential PET-MAD, 2 runs (151 to 171 atoms): 1,271 to 1,643 s each on 16 vCPUs (AMD EPYC, Intel Xeon).", "a search for a fragment's poses among spectators with the learned potential PET-MAD (171 atoms): 2,478 s on 16 vCPUs (AMD EPYC).", "rev-vdW-DF2 search for a saddle and its ends in our DFT code, with the learned potential PET-MAD choosing the steps (171 atoms): 3,616 s on 16 vCPUs (Intel Xeon).", "r²SCAN+rVV10 single point on a slab in our DFT code, with a search for lower electronic states, 2 runs (140 to 171 atoms): 436 to 473 s each on 16 vCPUs (AMD EPYC).", "optB88-vdW single point on a slab in our DFT code, with a search for lower electronic states, 2 runs (140 to 171 atoms): 103 to 185 s each on 16 vCPUs (AMD EPYC).", "RPBE single point on a slab in our DFT code, with a search for lower electronic states, 2 runs (140 to 171 atoms): 96 to 116 s each on 16 vCPUs (AMD EPYC).", "rev-vdW-DF2 force constants of an adsorbate by finite differences in our DFT code, 6 runs (171 atoms): 1,746 to 5,668 s each on 16 vCPUs (AMD EPYC, Intel Xeon)."]}